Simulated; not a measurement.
{"formula": "Au3SbS3", "space_group": "R3c", "property": "doping limits", "method": {"name": "r²SCAN supercells of the charged native defects, at one k-point, corrected for their size, and set against HSE06's band edges", "program": "VASP 6.6.1, with our DFT code for the band edges and the permittivity, and pydefect 0.10.1 for the correction", "known_error": "Where two crystals' limits differed by 0.75 eV or more, the one with the lower value had reached the higher measured carrier density in 26 of 26 p-type pairs, mostly against three oxides, and 36 of 47 n-type ones, and in wide gaps the limits can be too hopeful by 0.7 eV or more."}, "notes": ["The limits are from vacancies of Au, Sb and S; interstitial Au, Sb and S; the antisites Au on Sb, Au on S, Sb on Au, Sb on S, S on Au and S on Sb. Net charges are in brackets, with any spin. The elements' usual charges are no guide here, so each is taken with its electrons paired at growing charges of both signs, up to one that is too great for it, and beyond 4 only as far as its ions' full charges lead. Unpaired electrons are tried where one of those states has a level for them. A listed state needn't be the defect's stable one anywhere in the gap, and at a high charge may include carriers that the host traps beside it. A defect that rebuilds its bonds in a way that wasn't calculated may cost less, which would make a limit too hopeful. The supercell has 56 atoms, and its images lie 11.0 Å apart. There, at one mean-value k-point, away from Γ, VASP relaxed 175 defect structures with PBEsol, and then, with r²SCAN, each defect's best at each charge that it held. A relaxation stops, often at its first step in the second functional, once it is predicted to gain under 4 meV more in the first or 8 meV in the second, and that gain is counted. One that runs out of steps may have up to 50 meV left. The size correction (after Kumagai and Oba) uses a static permittivity of 11.7 to 12.6 by axis.", "A limit is the Fermi level at which the first of these native defects costs nothing, and says nothing of whether a dopant dissolves or is shallow.", "The remaining notes are on the crystal's structure and ground state.", "The gap in r²SCAN is typically 20 to 30% too narrow, by our tests."], "caution": "Some of these results are doubtful; see the notes after them.", "values": {"host_band_gap_eV": 2.01, "p_type_limit_above_valence_band_eV": null, "n_type_limit_below_conduction_band_eV": 0.45, "growth_for_these_limits": "the best for each doping"}, "structure": {"cell": {"a": 10.952, "c": 9.267}, "sites": [["Au", "18b", 0.0628, 0.281, 0], ["Sb", "6a", 0, 0, 0.3147], ["S", "18b", 0.2102, 0.4445, 0.831]], "relaxed_in": "r²SCAN", "starting_structure": "a guess, made by putting other elements into another crystal's structure, and relaxing or resizing it with learned potentials"}, "ground_state": {"method": "r²SCAN", "program": "our DFT code", "energy_above_hull_meV_per_atom": 3, "magnetic_order": "none"}, "notes_on_the_results": {"notes": ["Aligned by the mean electrostatic potential, HSE06's valence-band top lies 0.34 eV below r²SCAN's, and its conduction-band bottom 0.13 eV above r²SCAN's, whose gap is 1.54 eV with the supercell's settings. These values leave out spin–orbit coupling, which narrows the ground state's gap by 0.09 eV. The chemical potentials are bounded by the crystal's competing phases, calculated in our DFT code with r²SCAN at 0 K. Any lower form of its own formula is ignored. These energies put the crystal 3 meV per atom above its competing phases of other formulas, which is within the functional's error, so it is taken as level with them, which narrows the chemical potentials' range or fixes them.", "p-type limit: not settled, since the whole cell rearranged around one form of interstitial Sb (5+), which might pin first. The structures that did settle put it at −0.02 eV or more, counted from the valence-band top into the gap. Only with the Fermi level at that value would Sb on Au (2+) cost nothing. This is with chemical potentials, counted from the elements at 0 K, of −0.08 eV for Au, −0.51 eV for Sb and −0.17 eV for S, in equilibrium with solid Au₂S from the Materials Project, solid Sb₂S₃ from the Materials Project and solid AuS from our own calculations. The limit depends on how stable solid AuS really is, for which only a predicted structure was used.", "In that growth, with the Fermi level at the valence-band top, the formation energies, in the order in which the donors would pin it, are 0.05 eV for Sb on Au (2+), 0.18 eV for interstitial Sb (3+), 0.44 eV for Sb on S (3+), 0.38 eV for interstitial Au (2+, spin 1/2), 0.60 eV for Sb on Au (3+, spin 1/2), 0.99 eV for interstitial Sb (4+, spin 1/2), 1.05 eV for Sb on S (4+, spin 1/2), 1.26 eV for Sb on Au (4+), 1.67 eV for Sb on S (5+), 1.82 eV for interstitial Sb (5+), 1.22 eV for interstitial Au (3+), 0.83 eV for interstitial Sb (2+, spin 1/2), 1.36 eV for interstitial S (3+, spin 1/2), 0.46 eV for interstitial Au (+), 1.90 eV for interstitial S (4+), 1.05 eV for Sb on S (2+, spin 1/2), 1.65 eV for S on Au (3+), 1.16 eV for Au on S (2+, spin 1/2), 1.75 eV for Au on S (3+), 1.18 eV for S on Au (2+, spin 1/2), 0.71 eV for Au on S (+), 1.50 eV for interstitial S (2+), 0.85 eV for Sb on Au (+, spin 1/2), 0.86 eV for S on Au (+), 0.86 eV for Sb on S (+), 2.63 eV for the Au vacancy (3+), 2.06 eV for the Au vacancy (2+, spin 1/2), 1.12 eV for S on Sb (+), 2.44 eV for Au on Sb (2+), 1.39 eV for interstitial S (+, spin 1/2), 1.44 eV for interstitial Sb (+), 1.45 eV for the S vacancy (+, spin 1/2), 1.60 eV for the Au vacancy (+), 4.87 eV for the Sb vacancy (3+), 3.92 eV for the Sb vacancy (2+, spin 1/2), 2.03 eV for Au on Sb (+, spin 1/2) and 3.19 eV for the Sb vacancy (+, spin 1). Where a defect costs more at a greater charge, by these energies it never takes that charge with the Fermi level in the gap. Sb on Au (2+) has 3 S at 2.59 to 2.62 Å and 2 Au at 2.80 to 3.14 Å, where Au had 2 S at 2.32 Å, and lies 1.0 Å off the site.", "n-type limit: 0.45 eV, counted from the conduction-band bottom into the gap. With the Fermi level there, the Au vacancy (−) costs nothing. This is with chemical potentials, counted from the elements at 0 K, of 0.00 eV for Au, −0.25 eV for Sb and −0.34 eV for S, in equilibrium with elemental Au, solid Au₂S from the Materials Project and solid Sb₂S₃ from the Materials Project.", "In that growth, with the Fermi level at the conduction-band bottom, the formation energies, in the order in which the acceptors would pin it, are −0.45 eV for the Au vacancy (−), −0.08 eV for Au on Sb (2−), 0.06 eV for the Sb vacancy (3−), 0.38 eV for the S vacancy (4−), 0.44 eV for the S vacancy (3−, spin 1/2), 0.37 eV for the S vacancy (2−), 0.47 eV for Sb on Au (2−), 0.26 eV for Sb on S (−), 1.05 eV for Sb on Au (4−), 0.84 eV for Au on S (3−), 1.59 eV for S on Sb (5−), 0.71 eV for the Sb vacancy (2−, spin 1/2), 0.36 eV for S on Au (−), 1.11 eV for S on Sb (3−), 0.89 eV for Au on S (2−, spin 1/2), 1.78 eV for S on Sb (4−, spin 1/2), 1.62 eV for interstitial Au (3−), 1.26 eV for S on Sb (2−, spin 1/2), 0.63 eV for Au on Sb (−, spin 1/2), 1.40 eV for interstitial S (2−), 1.75 eV for interstitial Au (2−, spin 1/2), 1.04 eV for Sb on Au (−, spin 1/2), 1.05 eV for the S vacancy (−, spin 1/2), 1.05 eV for Au on S (−), 1.22 eV for S on Sb (−), 1.37 eV for interstitial Au (−), 1.60 eV for interstitial Sb (−), 1.62 eV for the Sb vacancy (−, spin 1) and 2.08 eV for interstitial S (−, spin 1/2). Where a defect costs more at a greater charge, by these energies it never takes that charge with the Fermi level in the gap. For interstitial S (4−) there is only a rough estimate from PBEsol, by which it would pin the Fermi level later. Around the Au vacancy (−), its 2 nearest S (at first 2.32 Å away) move about 0.05 Å inwards.", "The S vacancy (2+), Au on Sb (4+), Au on Sb (3+), Au on S (5+), Au on S (4+), Sb on S (7+), S on Sb (3+) and S on Sb (2+) are left out, since each doesn't hold that charge here, and takes electrons from the valence band or from distant atoms. The Au vacancy (3−), the Au vacancy (2−), the Sb vacancy (5−), the Sb vacancy (4−), interstitial Sb (3−), interstitial Sb (2−), Au on Sb (4−), Au on Sb (3−), Sb on Au (3−), Sb on S (3−), Sb on S (2−), S on Au (3−), S on Au (2−), S on Sb (7−) and S on Sb (6−) are left out, since each doesn't hold that charge here, and gives electrons to the conduction band or to distant atoms. Whether a defect holds a charge was tested only in PBEsol or r²SCAN, so a state that is left out might be held with the Fermi level between r²SCAN's band edge and HSE06's. A hole or an electron in a wide orbital that is made of a band's own states is taken to move with that band's edge from r²SCAN to HSE06. The formation energies above include that change, which is 0.68 eV for the Au vacancy (+), 1.36 eV for the Au vacancy (3+), 1.02 eV for the Au vacancy (2+, spin 1/2), 0.68 eV for the Sb vacancy (+, spin 1), 2.03 eV for the Sb vacancy (3+), 1.36 eV for the Sb vacancy (2+, spin 1/2), 0.68 eV for interstitial Au (3+), 0.68 eV for interstitial Sb (5+), 0.34 eV for interstitial Sb (4+, spin 1/2), 0.68 eV for interstitial S (2+), 0.68 eV for interstitial S (4+), 0.34 eV for interstitial S (+, spin 1/2), 0.34 eV for interstitial S (3+, spin 1/2), 0.68 eV for Au on Sb (2+), 0.34 eV for Au on Sb (+, spin 1/2), 0.68 eV for Au on S (3+), 0.34 eV for Au on S (2+, spin 1/2), 0.68 eV for Sb on Au (4+), 0.34 eV for Sb on Au (3+, spin 1/2), 0.68 eV for Sb on S (5+), 0.34 eV for Sb on S (4+, spin 1/2), 0.68 eV for S on Au (3+) and 0.34 eV for S on Au (2+, spin 1/2).", "The remaining notes are on the crystal's structure and ground state.", "Learned potentials relaxed some other structures of this formula and put them higher, and DFT didn't calculate them, so one may still be lower."]}, "run_times": {"this_property": ["Our DFT code, r²SCAN single point (14 atoms, 54 k-points): 14 s on 4 vCPUs (Intel Xeon).", "Our DFT code, HSE06 single point with band energies (14 atoms, 54 k-points, bands at 4 k-points): 2.9 min on 16 vCPUs (Intel Xeon).", "Our DFT code, r²SCAN single point with band energies (14 atoms, 4×4×4 k-mesh, bands at 4 k-points): 12 s on 4 vCPUs (Intel Xeon).", "Our DFT code, r²SCAN DFPT Γ-point phonons, permittivity and Born charges with their ground state (14 atoms, 54 k-points, further k-points of its own for the field's response): 61 s on 16 vCPUs (AMD EPYC).", "pydefect, finite-size charge corrections, 243 runs: 1 to 3 s each on 4 vCPUs, summing to 9.9 min.", "Its runs, timed or not, include those on the perfect crystal, and any on an element, but not those behind its hull of competing phases."]}}